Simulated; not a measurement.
{"formula": "Be2FeF6", "space_group": "C2/c", "property": "magnetic ground state among collinear orders", "method": {"name": "r²SCAN+U (U = 2.5 eV on Fe)", "program": "dft", "known_error": "On oxides and halides with a U in our tests, it told rightly whether a magnet has a net moment or is an antiferromagnet in 158 of 184, missed measured ordered moments by 0.3 μB on average, and gave an order to 10 of 11 that really have none. Its competing phases and elements may have used any of our builds. Put on one zero, their energies agreed within 0.13 meV per atom in nine of ten, but about one magnetic run in fifty ended in another state."}, "notes": ["The moments are spins alone, and a site's is that within a sphere whose radius is about 0.4 of its atom's shortest bond.", "A label such as F1 counts that element's sites, in the structure's order.", "In our tests on five chlorides and bromides, the gap in r²SCAN with a U was up to 1.5 eV too narrow. We have tested no fluoride, whose gap may be several eV too narrow."], "caution": "Some of these results are doubtful; see the notes after them.", "structure": {"cell": {"a": 9.456, "b": 8.967, "c": 5.156, "beta": 108.17}, "sites": [["Be", "8f", 0.1977, 0.0799, 0.2314], ["Fe", "4e", 0, 0.3889, 0.25], ["F", "8f", 0.1258, 0.4322, 0.6632], ["F", "8f", 0.1462, 0.2414, 0.1953], ["F", "8f", 0.144, 0.0061, 0.4576]], "relaxed_in": "r²SCAN+U (U = 2.5 eV on Fe)", "starting_structure": "a calculated one from the Alexandria database"}, "values": {"magnetic_order": "ferromagnetic", "kind_of_order_is_decided_in_this_method": false, "net_moment_μB_per_formula_unit": 4.0, "magnetisation_T": 0.45, "site_moments_μB": {"Fe": 3.46, "F1": 0.04}, "list_of_orders": [{"order": "spins opposed in none of the Fe–Fe pairs at 3.26 Å and all at 5.25 Å", "energy_meV_per_magnetic_atom": -0.2}, {"order": "spins opposed in none of the Fe–Fe pairs at 3.26 Å and half at 5.25 Å", "energy_meV_per_magnetic_atom": -0.1}, {"order": "parallel spins", "energy_meV_per_magnetic_atom": 0}, {"order": "spins opposed in half of the Fe–Fe pairs at 3.26 Å and half at 5.25 Å", "energy_meV_per_magnetic_atom": 0.5}, {"order": "spins opposed in all of the Fe–Fe pairs at 3.26 Å and none at 5.25 Å", "energy_meV_per_magnetic_atom": 1.2}]}, "ground_state": {"method": "r²SCAN+U", "program": "dft", "energy_above_hull_meV_per_atom": 26}, "notes_on_the_results": {"notes": ["By their coarse meshes of k-points, the list's energies can be several meV off.", "The magnetic order is undecided, since the lowest states are too close to rank with confidence. One of them has opposed spins and no net moment, and the values are for another.", "No state is clearly lower than this one, of those found from 11 collinear starts. The list's distances and energies, per Fe, are from rougher runs with fewer k-points, on the structure relaxed from parallel spins. With the full k-points, and relaxed only where that promised a gain, the best other state lies 0.2 meV per Fe lower. That is so slight that parallel spins are shown by convention. In the rougher runs, an opposed order at +1.4 meV per Fe has a gap in r²SCAN+U that is 0.13 eV wider than parallel spins'. The list leaves out further states, from +0.6 up.", "The electrons with a U may settle in several states, and this is the lowest that a search found in this cell."]}}